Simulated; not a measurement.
{"formula": "Rb3ScTa2O8", "space_group": "P-3m1", "property": "band gap", "method": {"name": "HSE06, without phonons or spin–orbit coupling, but for the values that name the coupling", "program": "dft"}, "notes": ["HSE06's band edges were sought on its k-mesh, at points where the ground state's bands lie at or near their edges, and where its own levels pointed to a narrower gap. So a place that symmetry doesn't fix is usually taken from those bands, and is only rough.", "The change that spin–orbit coupling makes to the gap is from HSE06 made self-consistent with it.", "Coordinates of k are in the reciprocal axes of the conventional cell."], "values": {"band_gap_eV": 5.89, "gap_type": "indirect", "valence_top_at": "M", "conduction_bottom_at": "Γ", "least_direct_gap_eV": 6.02, "least_direct_gap_at": "near k = (0.03, 0, 0.06)", "band_gap_with_spin_orbit_eV": 5.85, "least_direct_gap_with_spin_orbit_eV": 5.95}, "structure": {"cell": {"a": 6.037, "c": 7.853}, "sites": [["Rb", "1a", 0, 0, 0], ["Rb", "2d", "1/3", "2/3", 0.3071], ["Sc", "1b", 0, 0, 0.5], ["Ta", "2d", "1/3", "2/3", 0.74], ["O", "2d", "1/3", "2/3", 0.969], ["O", "6i", 0.1653, 0.8347, 0.6582]], "relaxed_in": "r²SCAN", "starting_structure": "a calculated one from the Alexandria database"}, "ground_state": {"method": "r²SCAN", "program": "dft", "energy_above_hull_meV_per_atom": 48, "band_gap_eV": 4.71, "band_gap_with_spin_orbit_eV": 4.67, "magnetic_order": "none"}, "notes_on_the_results": {"on_the_method": {"known_error": "In our tests on 35 oxides of early transition metals to which it gave over 4 eV, HSE06's gap was always wider than the measured one, mostly an edge of absorption, by 1.0 eV on average."}}, "run_times": {"this_property": ["HSE06 single point with band energies, 2 runs (14 atoms, 18 k-points): 10 s (bands at 3 k-points) and 20 s (bands at 2 k-points) on 16 vCPUs (Intel Xeon).", "HSE06+SOC single point with band energies (14 atoms, 18 k-points, bands at 2 k-points): 2.6 min on 16 vCPUs (Intel Xeon).", "Together these used 49 vCPU-minutes."]}}